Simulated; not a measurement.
{"formula": "Na3Al(PO4)2", "space_group": "C2/m", "property": "refractive index and optical absorption", "method": {"name": "r²SCAN by independent particles, moved to HSE06's gap, without excitons, local fields, phonons or spin–orbit coupling", "program": "dft", "known_error": "In our tests on 54 crystals with direct gaps over 1.2 eV, it missed the refractive index measured below the gap by 3% on average, while Abbe numbers were about a quarter too high, and absorption near the edge was often only half the measured."}, "notes": ["The onsets share the error of HSE06's gap. In our tests on 19 crystals other than halides to which it gave over 6 eV, HSE06 missed the measured gap, mostly an edge of absorption, by 0.65 eV on average, and was usually too narrow.", "Coordinates of k are in the reciprocal axes of the conventional cell.", "The remaining notes are on the crystal's structure and ground state.", "The gap in r²SCAN is typically 20 to 30% too narrow, by our tests."], "structure": {"cell": {"a": 8.299, "b": 5.211, "c": 6.972, "beta": 90.69}, "sites": [["Na", "2a", 0, 0, 0], ["Na", "4i", 0.3057, 0, 0.7713], ["Al", "2c", 0, 0, 0.5], ["P", "4i", 0.3464, 0, 0.2862], ["O", "4i", 0.2196, 0, 0.4441], ["O", "4i", 0.2673, 0, 0.0905], ["O", "8j", 0.0439, 0.2581, 0.6935]], "relaxed_in": "r²SCAN", "starting_structure": "a calculated one, made by putting other elements into a structure from the Materials Project or the Crystallography Open Database and relaxing it with the learned potential PET-OMat"}, "values": {"refractive_index_at_long_wavelengths": 1.58, "electronic_permittivity": 2.49, "refractive_index_at_589_nm": 1.59, "birefringence_at_long_wavelengths": 0.007, "birefringence_at_589_nm": 0.007, "abbe_number": 86, "onset_of_direct_absorption_at_1_per_μm_eV": 7.92, "onset_above_band_gap_eV": 1.18, "onset_of_direct_absorption_at_10_per_μm_eV": 8.83, "direct_absorption_at_589_nm_per_μm": 0, "efficiency_of_an_ideal_solar_cell_0.5_μm_thick_by_direct_absorption_percent": 0.0}, "ground_state": {"method": "r²SCAN", "program": "dft", "energy_above_hull_meV_per_atom": 0, "magnetic_order": "none"}, "notes_on_the_results": {"notes": ["Every transition is moved up by 1.11 eV, which makes the least direct gap 7.12 eV, as in HSE06. The band gap in HSE06 is 6.73 eV, and without phonons nothing is absorbed between the two.", "The transition across r²SCAN's least direct gap, at a point near k = (0.05, 0, 0.08), is weak: its Kane energy 2|p|²/m is 0.13 eV, as a mean over polarisations. The first transition at that point whose mean Kane energy is 1 eV or more lies 1.39 eV higher.", "Direct absorption that is under 1 per μm, but can still matter in a thick piece, begins at the least direct gap of 7.12 eV.", "Some polarisation reaches 1 per μm at 7.46 eV, and at 8.49 eV all of them do, a spread of 1.03 eV. The first polarisation lies along b and the last at 27° from c, 90° apart.", "Up to 14 eV, the mean ε₂, smoothed by 0.1 eV, has a peak of 3.5 at 12.1 eV."]}, "run_times": {"this_property": ["HSE06 single point with band energies (14 atoms, 36 k-points, bands at 3 k-points): 13 s on 16 vCPUs (AMD EPYC).", "r²SCAN single point with independent-particle optics (14 atoms, 120 k-points, 60-point k-mesh for the optics, 83 bands, k·p interpolation between the k-points): 42 s on 4 vCPUs (AMD EPYC).", "r²SCAN single point with independent-particle optics (14 atoms, 120 k-points, 1 k-point for the optics, 26 empty bands): 28 s on 4 vCPUs (Intel Xeon).", "Together these used 8.1 vCPU-minutes."]}}